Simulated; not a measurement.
{"material": "amorphous B₆₉Al₃₁ oxide", "family": "silicate glasses and oxynitrides", "design": {"base": "B", "second": "Al", "second_percent": 31, "third": null, "third_percent": 0, "fourth": null, "fourth_percent": 0, "nitrogen": 0}, "nominal_atomic_percent": {"Al": 12.4, "B": 27.6, "O": 60.0}, "method": "One cell of this glass, which learned potentials quenched from the melt and DFT then relaxed. One cell's values scatter about the glass's. Springs kept the hot anions from pairing. So fast a quench leaves more disorder than a real glass has, and the composition may really crystallise or unmix. VASP then calculated the cells in r²SCAN+rVV10 at one k-point, without spin. A cell counts as relaxed if no force is over 0.15 eV/Å. A learned potential proposes how the ions follow a strain or a field, and directions in which it slides are pinned. That can leave one cell's modulus a fifth too high. The moduli are Voigt's averages, an upper bound. Neighbours are counted within 1.32 times the cation's usual distance to its three nearest anions, and their means are over the cations. The mean bond length averages each kind of bond's median. The formation energy is from the elements' crystals and molecules, whose runs had their own cutoff and k-meshes, with no correction. The electrons' responses are plain r²SCAN's. The spectrum is of independent electrons on a finer mesh, with the empty bands raised by HSE06's shift. Tauc's line is fitted where α is 30,000 to 200,000 per cm, and no gap is given where it ends well below the cells' lowest transitions. The index is at 633 nm, from ε∞ in a finite field, with that spectrum's dispersion.", "check_against_measurements": {"summary": "Against measurements on dense films and bulk glasses of oxides and oxynitrides, this method's mean error, and its root-mean-square error in a change, were: density 1% low and 5% (45 cases); Young's modulus 18% low and 21% (29 cases); index 1% high and 3% (34 cases); dielectric constant κ 3% low and 37% (76 cases); Tauc gap 13% low and 23% (31 cases, and 1 with no value). Over amorphous materials of all sorts, they were 1% high and 2% for 50 bond lengths, and 1% high and 13% for 53 coordination numbers. No formation energy or thermal conductivity was compared.", "properties": {"density": {"bar": "met", "least_change_taken_as_resolved": "12%"}, "Young's modulus": {"bar": "missed, with an error in a change of 21% (23% among films), against a bar of 11% and 64% for predicting no change", "least_change_taken_as_resolved": "26%"}, "refractive index": {"bar": "missed, with an error in a change of 4.1% among films, against a bar of 3.5% and 19% for predicting no change", "least_change_taken_as_resolved": "7%"}, "dielectric constant κ": {"bar": "missed, with an error in a change of 37% (45% among films), against a bar of 15% and 90% for predicting no change", "least_change_taken_as_resolved": "57%"}, "Tauc gap": {"bar": "missed, with an error in a change of 23%, against a bar of 9% and 39% for predicting no change", "least_change_taken_as_resolved": "26%"}, "mean bond length": {"bar": "missed, with an error in a change of 2.7% among films, against a bar of 2% and 22% for predicting no change", "least_change_taken_as_resolved": "4%"}, "mean coordination number": {"bar": "missed, with an error in a change of 13% (15% among films), against a bar of 10% and 69% for predicting no change", "least_change_taken_as_resolved": "17%"}}}, "atoms_in_the_cell": {"Al": 12, "B": 28, "O": 60}, "density_g_per_cm3": 2.126, "youngs_modulus_gpa": 39.144, "mean_coordination": 3.5, "mean_bond_length_angstrom": 1.542, "formation_energy_ev_per_atom": -2.714, "static_dielectric_constant": 4.619, "refractive_index": 1.507, "tauc_gap_ev": 7.261, "bulk_modulus_gpa": 40.299, "shear_modulus_gpa": 14.627, "electronic_dielectric_constant": 2.245, "hse06_gap_between_levels_at_gamma_ev": 6.61, "failures": [], "structure_from_the_learned_potential": {"cubic_cell_side_angstrom": 10.749, "positions_angstrom": {"Al": [[3.203, 10.554, 2.634], [1.862, 1.008, 5.369], [4.6, 2.495, 1.025], [0.882, 3.615, 1.893], [3.671, 5.45, 7.676], [9.884, 9.243, 9.512], [2.299, 0.959, 0.342], [10.493, 2.728, 9.574], [9.893, 7.731, 5.424], [7.167, 2.983, 10.049], [0.11, 5.195, 7.211], [1.424, 0.734, 8.448]], "B": [[0.954, 6.605, 1.281], [0.824, 1.06, 2.844], [0.494, 5.048, 10.201], [6.515, 0.498, 5.652], [6.375, 1.969, 7.568], [6.764, 0.875, 1.229], [10.736, 2.656, 6.577], [0.615, 9.793, 6.955], [4.371, 6.765, 2.654], [1.179, 9.023, 0.98], [5.111, 8.943, 3.426], [5.392, 8.097, 10.198], [9.668, 2.293, 3.339], [6.284, 6.781, 7.603], [0.771, 6.037, 3.625], [4.951, 5.579, 4.847], [8.894, 7.047, 7.871], [4.29, 8.115, 7.623], [5.834, 5.636, 9.672], [3.708, 9.678, 9.275], [2.431, 5.587, 5.484], [7.245, 9.787, 10.314], [7.279, 8.942, 4.794], [3.645, 4.639, 1.917], [5.749, 3.835, 6.315], [3.246, 3.124, 9.215], [3.565, 2.549, 6.843], [7.35, 1.497, 3.633]], "O": [[5.087, 6.147, 3.669], [0.178, 10.008, 8.253], [6.494, 4.609, 10.139], [1.23, 1.749, 1.748], [9.329, 7.714, 8.912], [5.938, 4.816, 5.389], [6.738, 3.089, 6.783], [0.241, 9.204, 0.073], [4.425, 3.669, 6.858], [10.635, 6.794, 4.204], [4.26, 8.893, 10.276], [6.085, 0.812, 6.913], [4.067, 9.423, 7.973], [0.179, 2.096, 7.856], [3.421, 2.463, 10.394], [10.289, 3.413, 2.968], [3.814, 1.015, 1.544], [8.462, 10.136, 9.9], [4.38, 10.025, 3.77], [5.571, 7.813, 7.088], [0.93, 1.429, 10.008], [5.55, 5.708, 8.204], [7.221, 0.744, 2.489], [2.064, 10.037, 1.33], [3.811, 5.768, 5.672], [0.68, 5.656, 2.26], [6.546, 10.524, 0.484], [0.156, 4.78, 8.909], [1.3, 7.844, 1.695], [2.791, 10.666, 9.532], [0.163, 9.001, 6.012], [5.329, 6.725, 10.337], [6.403, 1.38, 4.617], [8.392, 2.32, 3.836], [1.849, 5.341, 6.696], [7.186, 10.081, 5.539], [8.842, 2.767, 9.958], [3.547, 6.03, 1.89], [6.332, 8.595, 3.864], [3.284, 4.447, 9.075], [0.826, 6.264, 10.709], [3.381, 7.173, 7.88], [6.258, 2.07, 8.875], [1.832, 0.448, 3.668], [1.918, 5.584, 4.256], [2.943, 2.28, 8.072], [6.357, 2.127, 0.742], [0.429, 3.893, 0.19], [9.843, 6.618, 6.883], [7.614, 6.653, 7.608], [8.311, 8.124, 4.99], [10.146, 3.86, 6.453], [3.312, 1.902, 5.724], [0.506, 2.037, 5.501], [4.481, 8.105, 2.493], [1.7, 10.678, 6.757], [10.288, 1.033, 3.248], [2.57, 3.861, 2.083], [6.625, 8.609, 9.913], [4.836, 4.039, 1.729]]}}, "structure_relaxed_by_dft": {"cubic_cell_side_angstrom": 10.741, "positions_angstrom": {"Al": [[3.205, 10.552, 2.632], [1.881, 1.014, 5.354], [4.605, 2.49, 1.022], [0.876, 3.616, 1.888], [3.666, 5.442, 7.665], [9.892, 9.243, 9.499], [2.302, 0.963, 0.339], [10.486, 2.727, 9.56], [9.893, 7.722, 5.42], [7.159, 2.979, 10.053], [0.106, 5.187, 7.198], [1.434, 0.748, 8.434]], "B": [[0.969, 6.599, 1.269], [0.818, 1.058, 2.838], [0.505, 5.044, 10.183], [6.473, 0.522, 5.647], [6.358, 1.961, 7.586], [6.762, 0.866, 1.242], [10.726, 2.654, 6.566], [0.627, 9.787, 6.945], [4.366, 6.752, 2.632], [1.181, 9.02, 0.98], [5.111, 8.922, 3.423], [5.385, 8.093, 10.194], [9.663, 2.294, 3.364], [6.279, 6.778, 7.591], [0.772, 6.026, 3.611], [4.952, 5.575, 4.847], [8.898, 7.044, 7.872], [4.279, 8.11, 7.598], [5.817, 5.625, 9.67], [3.7, 9.677, 9.258], [2.426, 5.559, 5.472], [7.252, 9.774, 10.296], [7.272, 8.945, 4.806], [3.637, 4.622, 1.919], [5.762, 3.837, 6.328], [3.238, 3.126, 9.21], [3.568, 2.547, 6.837], [7.325, 1.519, 3.651]], "O": [[5.059, 6.134, 3.662], [0.196, 10.005, 8.247], [6.47, 4.59, 10.13], [1.215, 1.742, 1.735], [9.358, 7.703, 8.907], [5.944, 4.825, 5.404], [6.742, 3.086, 6.811], [0.232, 9.209, 0.084], [4.431, 3.665, 6.865], [10.645, 6.803, 4.193], [4.254, 8.892, 10.256], [6.033, 0.819, 6.913], [4.047, 9.417, 7.953], [0.173, 2.091, 7.847], [3.427, 2.466, 10.389], [10.304, 3.411, 2.998], [3.818, 1.016, 1.543], [8.462, 10.134, 9.862], [4.367, 9.998, 3.773], [5.563, 7.805, 7.065], [0.939, 1.444, 9.995], [5.537, 5.708, 8.195], [7.189, 0.76, 2.514], [2.067, 10.035, 1.33], [3.804, 5.753, 5.67], [0.677, 5.647, 2.243], [6.572, 10.503, 0.5], [0.16, 4.77, 8.892], [1.317, 7.836, 1.688], [2.788, 10.671, 9.523], [0.175, 8.993, 5.999], [5.32, 6.72, 10.328], [6.361, 1.425, 4.626], [8.387, 2.319, 3.86], [1.843, 5.309, 6.686], [7.165, 10.109, 5.509], [8.834, 2.781, 9.942], [3.533, 6.016, 1.872], [6.322, 8.561, 3.882], [3.269, 4.45, 9.067], [0.852, 6.259, 10.686], [3.372, 7.164, 7.855], [6.242, 2.052, 8.896], [1.837, 0.456, 3.66], [1.911, 5.551, 4.245], [2.93, 2.28, 8.064], [6.358, 2.119, 0.748], [0.434, 3.89, 0.185], [9.836, 6.607, 6.869], [7.609, 6.669, 7.633], [8.311, 8.138, 5.022], [10.122, 3.854, 6.447], [3.329, 1.899, 5.715], [0.524, 2.039, 5.494], [4.495, 8.093, 2.465], [1.708, 10.683, 6.746], [10.273, 1.027, 3.249], [2.566, 3.837, 2.096], [6.62, 8.601, 9.907], [4.838, 4.031, 1.74]]}}, "run_times": ["melt and quench on the learned potential PET-MAD-S 1.6 (with VASP's single points, to correct its pressure), 6 runs (100 atoms): 6,078 to 7,622 s each on 4 vCPUs (AMD EPYC).", "r²SCAN+rVV10 relaxation in VASP, 6 runs (100 atoms): 202 to 413 s each on 16 vCPUs (AMD EPYC, Intel Xeon).", "r²SCAN response to a field in VASP, 4 runs (100 atoms): 561 to 1,023 s each on 16 vCPUs (AMD EPYC, Intel Xeon).", "r²SCAN response to a field in VASP (again, by damped steps, as the Born charges had missed their sum rule) (100 atoms): 1,677 s on 16 vCPUs (AMD EPYC).", "r²SCAN+rVV10 force constants in VASP, 4 runs (100 atoms): 340 to 597 s each on 16 vCPUs (AMD EPYC, Intel Xeon).", "r²SCAN+rVV10 elastic constants in VASP, 6 runs (100 atoms): 525 to 1,451 s each on 16 vCPUs (AMD EPYC, Intel Xeon).", "HSE06 levels in VASP, 4 runs (100 atoms): 97 to 158 s each on 16 vCPUs (AMD EPYC).", "r²SCAN optical spectrum in VASP, 4 runs (100 atoms): 298 to 844 s each on 16 vCPUs (AMD EPYC, Intel Xeon)."]}